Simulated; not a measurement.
{"subject": "Si₃Ge with B on 0.521% of the Si sites (1.9×10²⁰ cm⁻³)", "series": ["Dopants on 0.521% of the Si sites of Si₃Ge (1.9×10²⁰ cm⁻³)", "B on Si in Si₃Ge"], "host": {"name": "Si₃Ge", "space_group": "P-4m2", "conventional_vectors_ang": {"a": [0.0, -3.886, 0.0], "b": [3.886, 0.0, 0.0], "c": [0.0, 0.0, 5.493]}, "about": "Its lattice was relaxed beforehand in our DFT code, with r²SCAN. It's an ordered model of an alloy whose real crystals are usually disordered.", "conduction_edge_at": "M", "valence_edge_at": "Γ"}, "cell": {"about": "One neutral dopant in a periodic cell with the undoped lattice, so the dopants form an ordered array, all of them substitutional, with no pairs, clusters or compensating defects. It doesn't show whether so much can be dissolved, or how much of it would be active in a real sample. In particular, one neutral dopant can't form a negative DX centre by taking another's electron.", "formula": "Ge64Si191B", "nearest_dopants_apart_ang": 19.0, "vectors_ang": [[0.0, 15.542, 10.985], [15.542, 0.0, -10.985], [0.0, 15.542, -10.985]]}, "structure": {"method": "r²SCAN in VASP 6.6.1 (our patched build), on a k-mesh of 3×3×3, through Γ, with our own optimiser. PBEsol first relaxed 12 starts with no symmetry in a cell of 64 atoms: the dopant on each of the 2 distinct sites, and on the best one or two, with its neighbours moved out or in, with a bond broken in either of two ways, and shaken. r²SCAN then relaxed the lowest few there, each with the symmetry that it nearly had, and the best once more with no symmetry and a bond stretched. The lowest, and up to three others that might be lower at this concentration, were then relaxed in this cell. A form with less symmetry is taken only if it's lower by about 0.03 eV. In r²SCAN, a dopant whose valence differs from the replaced atom's began with a moment, and unless one is given lost it, or was lower without it. A hybrid's own relaxation, which wasn't run, might trap a carrier that this leaves free.", "site": "Si 1c, beside 4 Si", "point_group": "-42m", "keeps_the_site's_symmetry": true, "dopant's_move_ang": 0.0, "bonds_ang": ["Si 2.087", "Si 2.087", "Si 2.087", "Si 2.087"], "the_replaced_atom's_bonds_ang": ["Si 2.362", "Si 2.362", "Si 2.362", "Si 2.362"], "atoms_near_the_dopant_ang": ["B 0.000 0.000 0.000", "Si -1.718 0.000 -1.185", "Si 0.000 -1.718 1.185", "Si 0.000 1.718 1.185", "Si 1.718 0.000 -1.185", "Ge -1.914 -1.890 -2.690", "Ge -1.914 1.890 -2.690", "Ge 1.914 -1.890 -2.690", "Ge -1.890 -1.914 2.690", "Ge 1.914 1.890 -2.690", "Ge -1.890 1.914 2.690", "Ge 1.890 -1.914 2.690", "Ge 1.890 1.914 2.690", "Si 0.000 3.805 0.011", "Si 3.805 0.000 -0.011", "Si 0.000 -3.805 0.011", "Si -3.805 0.000 -0.011"], "other_forms": [{"energy_over_it_eV": 0.13, "site": "Si 2g, beside 2 Si and 2 Ge", "point_group": "mm2", "keeps_the_site's_symmetry": true, "dopant's_move_ang": 0.02, "bonds_ang": ["Si 2.084", "Si 2.084", "Ge 2.146", "Ge 2.146"]}], "notes": ["Another site or form lies close, and the other methods might prefer it."]}, "lattice_strain": {"method": "r²SCAN in VASP 6.6.1 (our patched build): the doped cell's stress, less the undoped cell's and corrected for the plane waves' cutoff and the forces left on its atoms, over the host's stiffness. This is the strain that would free the cell, to first order, averaged over the dopant's orientations. It includes the free carriers' own effect. The bands below are at the undoped lattice, and the gap's further change is the undoped host's under this strain, in r²SCAN.", "known_error": "Against measured lattices, for 17 dopants in Si, Ge, diamond, GaAs, GaSb and two oxides, the median error in the strain over the dopants' density was 0.25 Å³, or 9%, with every sign right, which passed our check. In those oxides, Nb's in SrTiO₃ was 1% too large, and Sn's in In₂O₃ 37% too small. It has no layered host.", "mean_linear_strain_percent": -0.117, "by_axis_percent": {"across c": -0.124, "along c": -0.103}, "linear_strain_over_the_dopants'_density_ang3": -6.22, "gap's_further_change_eV": -0.008}, "bands": {"method": "Each method is a self-consistent run in VASP 6.6.1 (our patched build) on the structure above, with a Gaussian smearing of 0.08 eV and no spin–orbit coupling. Our own script unfolds its orbitals by projecting them on the host's Bloch states. A doped cell's band edge is where most of the weight of the host's edge state has gone, so the dopant's own states may lie in the gap beyond it. Where the dopant splits degenerate states, an edge or valley is the mean of those that fold onto one k-point of the cell. Changes are from the same cell with no dopant, and an edge's own shift is against the mean potential at the cores of the host's atoms beyond the dopant's neighbours. A share on an atom is that of the weight within all the atoms' spheres. Carriers count as free where over half of their orbital (or 35%, if that gives a whole number of them) lies on the host's few states nearest the edge, or nearly all on its nearest dozen, and the edge itself holds some. Two filled orbitals that share one such state evenly count as one. The plane waves reach 330 eV, with the PAW files B_GW, Ge_GW and Si_GW. The undoped host's Fermi surface for that many carriers comes from fine k-meshes of its primitive cell, in the same method, at 0 K, and gives the rigid bands' values. The unfolded band's shift and slope at 4 pairs of k-points then give the values with the dopant, and those with the same carriers in a uniform background in its place. Those points lie away from the array's Bragg planes, on HSE06's surface for the nearest of 0.5, 1, 2 or 3 carriers in the cell. An ordered array also slows an orbital just by mixing in the host's states that it folds nearby, as a random alloy wouldn't. So the slope is divided by that which the same mixture of up to 14 of the nearest would have in the rigid bands. The Fermi level and the edges keep the array's repulsion between those states, except among nearly level ones, whose mean is taken. The optical mass is ne²/ε₀ωp², with ωp unscreened, so a measured plasma edge lies lower by about √ε∞. It has no enhancement by phonons. None of these functionals has the carriers' dynamical screening, which narrows a real doped crystal's gap, and only the hybrid has part of their exchange. The array folds host states near the valence edge onto each other, and the dopant's self-consistent potential mixes them. The scattering potential is the root-mean-square matrix element between those that first become nearly level, about 0.08 eV from the edge and 0.40 Å⁻¹ apart, times the cell's volume. Where a second band is nearly level at the same wavevector, the mean includes the element with it too, which may be zero by symmetry. In the Born approximation the rate of scattering between them goes as its square. It isn't a mobility, and says nothing of scattering between other states. It's left out where the dopant mixes them strongly with further levels.", "known_error": "The masses missed our check against measured plasma energies: for 10 pairs of host and dopant, HSE06's median error was 32%, and the meta-GGAs' 19 to 34%. In HSE06, Mo in In₂O₃ got no mass, and counts as a miss. P in Ge was within 1%, Sn in In₂O₃ about 10% too light, C in GaAs 45% too heavy, and Nb in SrTiO₃ 65% too light. Two labs' masses for Al in ZnO themselves differ by a factor of 1.8. The rise of the absorption edge, or of the Fermi level over the valence edge, missed our check: for 10 donors in oxides and GaN, HSE06's was always above the measured one, by a median of 0.24 eV, or 82%, and the meta-GGAs' by 0.23 to 0.29 eV. It had the right order in 39 of the 41 pairs of one lab's samples that differ by over 0.05 eV. The gap's narrowing by carriers missed our check: for Si in β-Ga₂O₃ and Zn in GaAs, HSE06 gave only about 12% of that inferred from measurements, and the meta-GGAs about 5%. In our tests on F in ZnO and Al in Si, a cutoff of 620 eV with finer grids moved the meta-GGAs' change of gap, Fermi level and mass by at most 1%. For Al in 54 atoms of Si, a finer k-mesh moved HSE06's by 3%, 1% and under 1%. The array's shape matters. For 147 dopants in two shapes of cell, scaled to one concentration, r²SCAN's change of gap differed by a median of 0.012 eV (28% of it), and for one in ten by over 0.04 eV, or more than its own size. Between two shapes of cell, for 120 donors and acceptors in r²SCAN, the dopant's effect on the Fermi level differed by a median of 0.006 eV (2% of its depth), and for one in ten by over 0.04 eV (9%). Its effect on the mass differed by under 4% of the mass for nine in ten.", "r²SCAN, a meta-GGA": {"k_mesh": "3×3×3, through Γ", "spin": "It was run without spin.", "outcome": "Each dopant gives 1 free hole to the host's valence band, or 1.9×10²⁰ cm⁻³.", "undoped_gap_eV": 0.553, "gap_change_eV": -0.018, "conduction_edge": {"shift_eV": 0.008, "weight_kept_percent": 100, "on_the_dopant_percent": 0.0}, "valence_edge": {"shift_eV": 0.026, "weight_kept_percent": 99, "on_the_dopant_percent": 0.8}, "next_valleys": [{"band": "conduction", "at": "0.33 of the way from Γ to Z", "from_the_edge_when_undoped_eV": 0.189, "change_eV": 0.008}], "free_holes": {"with_the_dopant": {"fermi_level_below_the_valence_edge_eV": 0.123, "fermi_level_below_the_conduction_edge_eV": 0.658, "optical_mass_in_electron_masses": 0.308, "unscreened_plasma_energy_eV": 0.919}, "undoped_in_a_uniform_background": {"gap_change_eV": 0.004, "fermi_level_below_the_valence_edge_eV": 0.124, "optical_mass_in_electron_masses": 0.308, "unscreened_plasma_energy_eV": 0.918}, "undoped_with_rigid_bands": {"fermi_level_below_the_valence_edge_eV": 0.124, "optical_mass_in_electron_masses": 0.308, "optical_mass_by_axis": {"across c": 0.31, "along c": 0.304}, "unscreened_plasma_energy_eV": 0.919, "states_at_the_fermi_level_per_eV_cm3": 2.6e+21}, "rigid_bands'_change_with_spin_orbit_coupling": {"fermi_level's_depth_eV": 0.035, "optical_mass_percent": 14}}, "band_at_the_fermi_surface": {"slope_over_the_undoped_band's": 1.0, "at_each_pair_of_k_points": [1.0, 1.0, 1.0, 1.0], "with_only_the_seven_nearest_put_down_to_the_array": 1.0, "with_the_array's_own_slowing": 0.99, "weight_kept_percent": 96, "on_the_dopant_percent": 0.8, "mostly_in_its_shell": "p", "on_the_replaced_atom_when_undoped_percent": 0.3}, "scattering_potential_for_holes_eV_ang3": 90.0}, "TASK, a meta-GGA made for band gaps": {"k_mesh": "3×3×3, through Γ", "spin": "It was run without spin.", "outcome": "Each dopant gives 1 free hole to the host's valence band, or 1.9×10²⁰ cm⁻³.", "undoped_gap_eV": 0.757, "gap_change_eV": -0.02, "conduction_edge": {"shift_eV": 0.009, "weight_kept_percent": 100, "on_the_dopant_percent": 0.0}, "valence_edge": {"shift_eV": 0.029, "weight_kept_percent": 99, "on_the_dopant_percent": 0.8}, "next_valleys": [{"band": "conduction", "at": "0.33 of the way from Γ to Z", "from_the_edge_when_undoped_eV": 0.254, "change_eV": 0.009}], "free_holes": {"with_the_dopant": {"fermi_level_below_the_valence_edge_eV": 0.136, "fermi_level_below_the_conduction_edge_eV": 0.873, "optical_mass_in_electron_masses": 0.28, "unscreened_plasma_energy_eV": 0.964}, "undoped_in_a_uniform_background": {"gap_change_eV": 0.004, "fermi_level_below_the_valence_edge_eV": 0.138, "optical_mass_in_electron_masses": 0.28, "unscreened_plasma_energy_eV": 0.964}, "undoped_with_rigid_bands": {"fermi_level_below_the_valence_edge_eV": 0.138, "optical_mass_in_electron_masses": 0.28, "optical_mass_by_axis": {"across c": 0.282, "along c": 0.276}, "unscreened_plasma_energy_eV": 0.964, "states_at_the_fermi_level_per_eV_cm3": 2.3e+21}}, "band_at_the_fermi_surface": {"slope_over_the_undoped_band's": 1.0, "at_each_pair_of_k_points": [1.0, 1.0, 1.0, 1.0], "with_only_the_seven_nearest_put_down_to_the_array": 1.0, "with_the_array's_own_slowing": 0.99, "weight_kept_percent": 96, "on_the_dopant_percent": 0.8, "mostly_in_its_shell": "p", "on_the_replaced_atom_when_undoped_percent": 0.3}, "scattering_potential_for_holes_eV_ang3": 100.0}, "LAK, a meta-GGA made for gaps and bonding": {"k_mesh": "3×3×3, through Γ", "spin": "It was run without spin.", "outcome": "Each dopant gives 1 free hole to the host's valence band, or 1.9×10²⁰ cm⁻³.", "undoped_gap_eV": 0.929, "gap_change_eV": -0.019, "conduction_edge": {"shift_eV": 0.01, "weight_kept_percent": 100, "on_the_dopant_percent": 0.0}, "valence_edge": {"shift_eV": 0.029, "weight_kept_percent": 98, "on_the_dopant_percent": 0.8}, "next_valleys": [{"band": "conduction", "at": "0.33 of the way from Γ to Z", "from_the_edge_when_undoped_eV": 0.156, "change_eV": 0.008}], "free_holes": {"with_the_dopant": {"fermi_level_below_the_valence_edge_eV": 0.118, "fermi_level_below_the_conduction_edge_eV": 1.028, "optical_mass_in_electron_masses": 0.321, "unscreened_plasma_energy_eV": 0.899}, "undoped_in_a_uniform_background": {"gap_change_eV": 0.004, "fermi_level_below_the_valence_edge_eV": 0.12, "optical_mass_in_electron_masses": 0.321, "unscreened_plasma_energy_eV": 0.899}, "undoped_with_rigid_bands": {"fermi_level_below_the_valence_edge_eV": 0.12, "optical_mass_in_electron_masses": 0.321, "optical_mass_by_axis": {"across c": 0.322, "along c": 0.318}, "unscreened_plasma_energy_eV": 0.899, "states_at_the_fermi_level_per_eV_cm3": 2.6e+21}}, "band_at_the_fermi_surface": {"slope_over_the_undoped_band's": 1.0, "at_each_pair_of_k_points": [1.0, 1.0, 1.0, 1.0], "with_only_the_seven_nearest_put_down_to_the_array": 1.0, "with_the_array's_own_slowing": 0.99, "weight_kept_percent": 95, "on_the_dopant_percent": 0.9, "mostly_in_its_shell": "p", "on_the_replaced_atom_when_undoped_percent": 0.3}, "scattering_potential_for_holes_eV_ang3": 100.0}, "no_result": {"HSE06": "It wasn't run in this cell."}, "agreement": "The methods agree on the number of free carriers. At the undoped lattice the gap narrows in r²SCAN, TASK and LAK. Against the rigid bands', the optical mass changes by no more than 8% in r²SCAN, TASK and LAK."}, "run_times": ["PBEsol relaxation of a doped cell in VASP, 12 runs (64 atoms): 261 to 554 s each on 8 vCPUs (AMD EPYC, Intel Xeon).", "r²SCAN relaxation of a doped cell in VASP (64 atoms): 609 s on 16 vCPUs (Intel Xeon).", "r²SCAN relaxation of a doped cell in VASP, 4 runs (64 to 256 atoms): 730 to 10,497 s each on 32 vCPUs (AMD EPYC, Intel Xeon).", "r²SCAN bands of the doped cell in VASP (256 atoms): 6,665 s on 32 vCPUs (AMD EPYC).", "r²SCAN bands of the undoped cell in VASP (256 atoms): 4,386 s on 32 vCPUs (AMD EPYC).", "r²SCAN bands of the undoped cell with carriers in a uniform background in VASP (256 atoms): 5,598 s on 32 vCPUs (AMD EPYC).", "TASK bands of the doped cell in VASP (256 atoms): 5,113 s on 32 vCPUs (Intel Xeon).", "TASK bands of the undoped cell in VASP (256 atoms): 4,530 s on 32 vCPUs (Intel Xeon).", "TASK bands of the undoped cell with carriers in a uniform background in VASP (256 atoms): 5,767 s on 32 vCPUs (AMD EPYC).", "LAK bands of the doped cell in VASP (256 atoms): 4,049 s on 32 vCPUs (Intel Xeon).", "LAK bands of the undoped cell in VASP (256 atoms): 6,159 s on 32 vCPUs (Intel Xeon).", "LAK bands of the undoped cell with carriers in a uniform background in VASP (256 atoms): 5,829 s on 32 vCPUs (Intel Xeon).", "r²SCAN stress of the doped cell in VASP (256 atoms): 7,056 s on 32 vCPUs (Intel Xeon).", "r²SCAN stress of the undoped cell in VASP (256 atoms): 7,650 s on 32 vCPUs (AMD EPYC)."]}